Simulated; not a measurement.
{"formula": "RuRh8", "space_group": "I4/mmm", "property": "plasma frequency and Fermi velocity", "method": {"name": "r²SCAN", "program": "The DFT code and BoltzTraP2 26.3.1", "known_error": "In our tests on 28 metals, its plasma frequencies missed the measured ones by 13% in the median and were mostly too high, most of all in the magnets Fe and FeSn, at 1.7 and 2.6 times the measured."}, "notes": ["BoltzTraP2 interpolated the bands from 7650 irreducible k-points. The sums over the Fermi surface are at 300 K, without spin–orbit coupling. The plasma frequency is Drude's, unscreened. All electrons are taken to have one mean free path λ, which isn't calculated. Correlations that make electrons heavier are left out."], "values": {"plasma_frequency_eV": 6.44, "rms_fermi_velocity_1e5_m_per_s": 4.69, "resistivity_times_mean_free_path_1e-16_ohm_m2": 6.05, "lowest_plasma_frequency_eV": 6.4, "highest_plasma_frequency_eV": 6.5, "resistivity_times_mean_free_path_along_best_axis_1e-16_ohm_m2": 5.77, "resistivity_times_mean_free_path_along_worst_axis_1e-16_ohm_m2": 6.19}, "structure": {"cell": {"a": 8.059, "c": 3.794}, "sites": [["Ru", "2a", 0, 0, 0], ["Rh", "8h", 0.336, 0.336, 0], ["Rh", "8i", 0.3314, 0, 0]], "relaxed_in": "r²SCAN", "starting_structure": "a calculated one from the Alexandria database"}, "ground_state": {"method": "r²SCAN", "program": "dft", "energy_above_hull_meV_per_atom": 0, "magnetic_order": "none"}, "notes_on_the_results": {"notes": ["The plasma frequency is 6.40 eV in the ab plane and 6.50 along c, with a root mean square of 6.44. On their own k-mesh, these sums have 0.98 states per eV and atom at the Fermi level.", "The resistivity times λ is 6.19 × 10⁻¹⁶ Ω m² in the ab plane and 5.77 along c, with a harmonic mean of 6.05."]}, "run_times": {"this_property": ["r²SCAN single point with band energies, 2 runs (9 atoms, 375 k-points): 10 s (bands at 78 k-points) and 15 s (bands at 159 k-points) on 4 vCPUs (AMD EPYC).", "r²SCAN single point with band energies, 22 runs (9 atoms, 375 k-points): from 12 s (bands at 320 k-points) to 22 s (bands at 765 k-points) on 16 vCPUs (AMD EPYC), summing to 5.8 min.", "BoltzTraP2, band interpolation and Boltzmann transport, 5 runs (9 atoms, 20 bands): from 7 s (78 irreducible k-points) to 72 s (2,730 irreducible k-points) on 4 vCPUs (AMD EPYC), summing to 1.9 min.", "BoltzTraP2, band interpolation and Boltzmann transport (9 atoms, 20 bands, 7,650 irreducible k-points): 5.5 min on 32 vCPUs (AMD EPYC).", "Together these used 4.7 vCPU-hours."]}}